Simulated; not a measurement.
{"formula": "Cd5SeS4", "space_group": "R3m", "property": "point defect", "of": {"defect": "Li on Cd's site", "site": ["Cd", "3a", 0, 0, 0.3987]}, "method": {"name": "r²SCAN+rVV10 supercell at one k-point, searched from several starting structures in PBEsol, corrected for its size, and set against HSE06's band edges", "program": "VASP 6.6.1, with our DFT code for the band edges and the permittivity, and pydefect 0.10.1 for the correction", "known_error": "Twenty-four acceptors' levels were 0.26 eV from measured ones on average, and mostly too deep; formation energies were 0.5 eV off for Schottky and Frenkel pairs, nearly all in halides, and a like calculation of neutral oxygen vacancies was 0.8 eV off."}, "notes": ["Only the nearest neighbours are listed, so longer bonds may be left out.", "The remaining notes are on the crystal's structure and ground state.", "The gap in r²SCAN+rVV10 is typically 20 to 30% too narrow, by our tests."], "values": {"host_band_gap_eV": 1.71, "stable_charges": [0, -1], "transition_levels": [{"charges": "0/-1", "above_valence_band_eV": 0.14, "below_conduction_band_eV": 1.57, "kind": "shallow acceptor"}], "formation_energy_with_fermi_level_at_valence_band_top_eV": {"+1": 1.33, "0": 1.03, "-1": 1.17}, "formation_energy_with_fermi_level_in_mid_gap_eV": 0.31, "growth_for_these_energies": {"favours_the_defect": "most", "chemical_potentials_from_elements_at_0_K_eV": {"Li": -2.21, "Cd": -1.45}, "in_equilibrium_with": ["the phases into which the crystal would decompose, in its place", "elemental Se", "solid CdS from the Materials Project", "solid Li₂S from the Materials Project"]}}, "structure": {"cell": {"a": 4.171, "c": 51.133}, "sites": [["Cd", "3a", 0, 0, 0], ["Cd", "3a", 0, 0, 0.1965], ["Cd", "3a", 0, 0, 0.3987], ["Cd", "3a", 0, 0, 0.5955], ["Cd", "3a", 0, 0, 0.7976], ["Se", "3a", 0, 0, 0.6471], ["S", "3a", 0, 0, 0.0494], ["S", "3a", 0, 0, 0.2461], ["S", "3a", 0, 0, 0.4483], ["S", "3a", 0, 0, 0.8472]], "relaxed_in": "r²SCAN+rVV10", "starting_structure": "a calculated one from the Alexandria database"}, "ground_state": {"method": "r²SCAN+rVV10", "program": "our DFT code", "energy_above_hull_meV_per_atom": 7, "magnetic_order": "none"}, "notes_on_the_results": {"notes": ["Charges from +1 to −1 were calculated, in a supercell of 70 atoms whose images lie 11.0 Å apart. There, at one k-point, VASP relaxed ten defect structures with PBEsol, and then, with r²SCAN+rVV10, the best at each charge that the defect held. A relaxation stops, often at its first step in the second functional, once it is predicted to gain under 4 meV more in the first or 8 meV in the second, and that gain is counted. One that runs out of steps may have up to 50 meV left. The size correction (after Kumagai and Oba) uses a static permittivity of 9.1 to 9.2 by axis. Of three sites it is on the one that is lowest at a charge of −1, by 0.02 and 0.07 eV in PBEsol. Its other charges were started only there, and on another site its levels may differ. Of the five sites that Cd has, only three were calculated.", "Aligned by the mean electrostatic potential, HSE06's valence-band top lies 0.30 eV below r²SCAN+rVV10's, and its conduction-band bottom 0.26 eV above r²SCAN+rVV10's, whose gap is 1.15 eV with the supercell's settings. Unless it is said below, a deep level stays put while those edges move, so its depth changes by that edge's shift.", "The level (0/−1) is shallow: no deeper state of its hole was found by a search that began in PBEsol, and a hydrogen-like model with a calculated band mass of 0.85 free-electron masses binds it by roughly 0.14 eV. No positive state was found to be stable in the gap (though the crossing (+1/−1) lies only 0.08 eV inside the valence band).", "At a charge of −1, it has 4 S at 2.44 to 2.47 Å, where Cd had 4 S at 2.54 Å.", "At a charge of +1 it or the atoms near it can rearrange, but the best such structure that was found misses being stable by 0.31 eV where it comes nearest: it has 4 S at 2.32 to 2.43 Å, where Cd had 4 S at 2.54 Å, and lies 0.5 Å off the site, and 2 S atoms have moved 1.0 to 1.1 Å off their sites.", "These energies put the crystal 7 meV per atom above its competing phases, which is within the functional's error, so the chemical potentials are those at which those phases coexist.", "With the Fermi level less than 0.55 eV below the conduction-band bottom its energy is below zero, so it would form until it had pushed the Fermi level back."]}, "run_times": {"this_property": ["Our DFT code, r²SCAN single point, 2 runs (10 atoms): 5 s (49 k-points) and 12 s (196 k-points) on 4 vCPUs (Intel Xeon).", "Our DFT code, r²SCAN single point with band energies, 3 runs (10 atoms): from 11 s (100 k-points, bands at 4 k-points) to 26 s (49 k-points, bands at 3 k-points) on 4 vCPUs (Intel Xeon), summing to 53 s.", "Our DFT code, HSE06 single point (10 atoms, 100 k-points): 60 s on 16 vCPUs (Intel Xeon).", "Our DFT code, r²SCAN DFPT Γ-point phonons, permittivity and Born charges with their ground state (10 atoms, 121 k-points, 864-point k-mesh for the field's response in a reduced basis): 24 min on 16 vCPUs (Intel Xeon).", "pydefect, finite-size charge corrections, 12 runs: 2 to 4 s each on 4 vCPUs (Intel Xeon), summing to 30 s.", "Its runs, timed or not, include those on the perfect crystal, and any on an element, but not those behind its hull of competing phases."]}}